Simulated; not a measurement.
{"formula": "ZnIn2S4", "space_group": "P-3m1", "property": "large polarons", "method": {"name": "r²SCAN+rVV10, by Fröhlich's model and Feynman's solution of it, from the band masses, the Born charges and the vibrations at Γ, with the response to a field in r²SCAN", "program": "dft", "known_error": "In our tests on six simple semiconductors and halides, the electrons' coupling lay within 20% of the value that follows from measurements in five (listed by Devreese, arXiv:cond-mat/0004497) and was half of it in CuCl (whose measured phonon we took from memory), and holes, edges of d or f bands and compounds of Pb, Bi or Po weren't tested."}, "notes": ["Spin–orbit coupling is left out. Where an edge is made of the levels of In, other than s levels, it can change that carrier's mass severalfold, and the other values change with the mass.", "Masses are in electron masses, at the polar phonons' energy from each band edge, and α is the Fröhlich coupling. The model leaves out short-range forces, which can trap a carrier whatever its α.", "Here k is in the reciprocal vectors of the cell that is given."], "caution": "Some of these results are doubtful; see the notes after them.", "structure": {"cell": {"a": 3.883, "c": 24.777}, "sites": [["Zn", "2d", "1/3", "2/3", 0.0421], ["In", "2c", 0, 0, 0.2316], ["In", "2d", "1/3", "2/3", 0.6068], ["S", "2d", "1/3", "2/3", 0.1836], ["S", "2d", "1/3", "2/3", 0.4388], ["S", "2d", "1/3", "2/3", 0.703], ["S", "2d", "1/3", "2/3", 0.9384]], "relaxed_in": "r²SCAN+rVV10", "starting_structure": "a calculated one from the Materials Project"}, "values": {"electron_frohlich_coupling": 0.671, "electron_polaron_binding_meV": 22, "electron_polaron_mass_m_e": 0.27, "hole_frohlich_coupling": null, "hole_polaron_binding_meV": null, "hole_polaron_mass_m_e": null, "mean_longitudinal_polar_phonon_meV": 32}, "ground_state": {"method": "r²SCAN+rVV10", "program": "dft", "energy_above_hull_meV_per_atom": 83, "magnetic_order": "none"}, "notes_on_the_results": {"notes": ["ε∞ is 6.10 and ε₀ is 10.5, and 1/ε∞ − 1/ε₀, as a mean over directions, is 0.0677. The longitudinal polar modes that screen most lie between 18 and 43 meV.", "Electrons, at Γ: the conductivity mass is 0.24, and α uses ⟨√m⟩² = 0.22. Summed over the polar modes, α is 0.67, and with a mean phonon of 32 meV the length √(ħ/2mω) is 22.9 Å. The polaron is bound by 21.9 meV, and its mass is 0.27.", "Holes, at a point near k = (0.09, 0.09, 0): the conductivity mass is 2.8, and α uses ⟨√m⟩² = 3.6. Summed over the polar modes, α is 2.61, and with a mean phonon of 32 meV the length √(ħ/2mω) is 5.8 Å. The polaron is bound by 87.2 meV, and its mass is 5.6. With the band's anisotropy, the coupling adds to the polaron's mass, to first order, as α = 3.43 would in a round band. By direction and band, the masses run from about 1.4 to 13 or more, so one mass stands for them only roughly. So heavy a carrier, with so short a length, may really be a small polaron, which this model doesn't describe. The conductivity mass and the polaron's mass are unsure, since they depend on how the band is interpolated and averaged between the calculated directions. The band is no ellipsoid, and by a rough estimate its warping could change the polaron's mass by over a fifth. None of these numbers for the holes counts as a value, since in r²SCAN+rVV10 another valley at Γ, or a flat stretch of the band, lies within 0.05 eV of their edge, and the model leaves that out.", "Each band within 0.12 eV of an edge is calculated out to 0.4 Å⁻¹ from it, and interpolated smoothly between the calculated directions. The conductivity mass is from the carriers' mean squared speed in those bands, by Boltzmann's weights. Their kT is set to two fifths of the phonons' energy, so that a parabolic band's current would be carried at that energy.", "For the coupling and the range of masses, a band is taken as a parabola in each direction, which understates α and the polaron's mass where it flattens further out. Where it doesn't reach the phonons' energy, the parabola is fitted where it comes nearest to that, and is rough. In the coupling, a split-off band counts by its Boltzmann factor at 300 K, or is left out if it's over 0.04 eV away and flat in some direction. A polaron's mass is the conductivity mass times the factor that Feynman's whole solution gives for the ellipsoid that best fits its band.", "The lowest vibration at Γ, at 17 cm⁻¹, is too near zero to tell whether the crystal would distort.", "With so narrow a calculated gap, ε∞ and a light band's mass can be far off, and the polarons' values with them.", "The remaining notes are on the crystal's structure and ground state.", "The crystal's relaxation moved far from the starting structure.", "The crystal lies 83 meV per atom above another structure of this formula, one from the Materials Project in space group Fd-3m.", "At its size, the gap in r²SCAN+rVV10 is typically 20 to 40% too narrow, by our tests, and can be under half the real one."]}, "run_times": {"this_property": ["r²SCAN+rVV10 finite-difference Γ-point phonons with their ground state (14 atoms, 144 k-points): 2.1 min on 16 vCPUs (Intel Xeon).", "r²SCAN DFPT permittivity and Born charges with their ground state (14 atoms, 144 k-points, 441-point k-mesh for the density and further k-points of its own for the field's response): 1.8 min on 16 vCPUs (AMD EPYC).", "r²SCAN+rVV10 single point with band energies, 3 runs (14 atoms, 144 k-points): from 7 s (bands at 56 k-points) to 20 s (bands at 197 k-points) on 16 vCPUs, summing to 34 s.", "r²SCAN+rVV10 single point with band energies, 2 runs (14 atoms, 144 k-points): 9 s (bands at 1 k-point) and 14 s (bands at 2 k-points) on 4 vCPUs (Intel Xeon).", "r²SCAN+rVV10 single point with band energies (14 atoms, 144 k-points, bands at 6 k-points): 17 s on 4 vCPUs (Intel Xeon).", "Together these used 74 vCPU-minutes."]}}